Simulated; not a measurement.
{"formula": "NaLi2YAs2", "space_group": "P-3m1", "property": "band gap", "method": {"name": "HSE06, without phonons or spin–orbit coupling, but for the values that name the coupling", "program": "dft", "known_error": "In our tests on 27 semiconductors to which it gave under 1 eV, HSE06 missed the measured gap by 0.2 eV on average."}, "structure": {"cell": {"a": 4.3, "c": 7.105}, "sites": [["Na", "1a", 0, 0, 0], ["Li", "2d", "1/3", "2/3", 0.1748], ["Y", "1b", 0, 0, 0.5], ["As", "2d", "1/3", "2/3", 0.7386]], "relaxed_in": "r²SCAN", "starting_structure": "a calculated one, made by putting other elements into a structure from the Materials Project or the Crystallography Open Database and relaxing it with the learned potential PET-OMat"}, "values": {"band_gap_eV": 0.87, "gap_type": "indirect", "valence_top_at": "Γ", "conduction_bottom_at": "L", "least_direct_gap_eV": 2.0, "least_direct_gap_at": "Γ", "band_gap_with_spin_orbit_eV": 0.83}, "ground_state": {"method": "r²SCAN", "program": "dft", "energy_above_hull_meV_per_atom": 7, "band_gap_eV": 0.68, "magnetic_order": "none"}, "notes_on_the_results": {"notes": ["The gap with spin–orbit coupling is HSE06's, less the 0.04 eV that the coupling takes from the gap in r²SCAN on this structure."]}, "run_times": {"this_property": ["HSE06 single point with band energies (6 atoms, 196 k-points, bands at 4 k-points): 36 s on 16 vCPUs (Intel Xeon).", "r²SCAN+SOC single point with band energies (6 atoms, 196 k-points, with a search for the band edges over many further k-points): 10 s on 16 vCPUs (Intel Xeon).", "Together these used 12 vCPU-minutes.", "Of these, the runs added for a study of the band edges with spin–orbit coupling (methods run: r²SCAN+SOC) used 2.7 vCPU-minutes.", "A calculation may also rest on runs that weren't added for it."]}}